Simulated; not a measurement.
{"formula": "Na3Ag3CuF8", "space_group": "C2/m", "property": "electric field gradients and quadrupole couplings", "method": {"name": "r²SCAN+U (U = 3 eV on Cu)", "program": "dft", "known_error": "In our tests on 74 crystals, none a known magnet or with a U, 83 quadrupole couplings lay typically 10% from the measured ones, but small ones can be far off, and in four salts with nearly degenerate d orbitals Fe's Mössbauer splittings were mostly 1.6 to 3 times too large."}, "notes": ["The gradients are for atoms at rest. Vzz is the tensor's principal value of largest size. A coupling is the size of eQVzz/h, for the isotope's tabulated quadrupole moment Q (Stone, IAEA, INDC(NDS)-0833, 2021). A site's number counts its element's sites in the structure's order.", "The gradients are those of the magnetic state, whose order, uneven filling of the orbitals or slight distortion can give a site a gradient or an asymmetry that the structure's symmetry forbids. Where it makes a site's atoms differ, the largest is given. An NQR line leaves out the hyperfine field of that order, which would split it.", "The remaining notes are on the crystal's structure and ground state.", "In our tests on five chlorides and bromides, the gap in r²SCAN with a U was up to 1.5 eV too narrow. We have tested no fluoride, whose gap may be several eV too narrow.", "r²SCAN+U can choose the wrong magnetic order, or give one to a crystal that really has none.", "Where Cu is beyond divalent, the gap and the moments can be false: r²SCAN with a U gave both to LaCuO₃, whose films are paramagnetic metals (Wang et al., arXiv:2504.07369, 2025)."], "caution": "Some of these results are doubtful; see the notes after them.", "structure": {"cell": {"a": 11.3, "b": 6.447, "c": 6.776, "beta": 121.59}, "sites": [["Na", "2a", 0, 0, 0], ["Na", "4e", 0.25, 0.25, 0], ["Ag", "2d", 0, 0.5, 0.5], ["Ag", "4f", 0.25, 0.25, 0.5], ["Cu", "2b", 0, 0.5, 0], ["F", "4i", 0.2352, 0, 0.2144], ["F", "4i", 0.2655, 0, 0.7738], ["F", "8j", 0.0132, 0.2871, 0.811]], "relaxed_in": "r²SCAN+U (U = 3 eV on Cu)", "starting_structure": "a calculated one from the Alexandria database"}, "values": {"sites": {"Na1": {"Vzz_1e21_V_per_m2": 0.87, "asymmetry": 0.08, "isotope": "23Na", "quadrupole_coupling_size_MHz": 2.2, "highest_NQR_line_MHz": 1.1}, "Na2": {"Vzz_1e21_V_per_m2": 0.61, "asymmetry": 0.42, "isotope": "23Na", "quadrupole_coupling_size_MHz": 1.54, "highest_NQR_line_MHz": 0.79}, "Ag1": {"Vzz_1e21_V_per_m2": -5.89, "asymmetry": 0.07}, "Ag2": {"Vzz_1e21_V_per_m2": 7.04, "asymmetry": 0.71}, "Cu": {"Vzz_1e21_V_per_m2": -25.0, "asymmetry": 0.01, "Vzz_axis": "at 90° to its shortest bond (to F)", "isotope": "63Cu", "quadrupole_coupling_size_MHz": 133, "highest_NQR_line_MHz": 66.6}, "F1": {"Vzz_1e21_V_per_m2": 1.61, "asymmetry": 0.19}, "F2": {"Vzz_1e21_V_per_m2": 1.78, "asymmetry": 0.88}, "F3": {"Vzz_1e21_V_per_m2": 5.57, "asymmetry": 0.3}}}, "ground_state": {"method": "r²SCAN+U", "program": "dft", "energy_above_hull_meV_per_atom": 29, "magnetic_order": "ferromagnetic", "kind_of_order_is_decided_in_this_method": false}, "notes_on_the_results": {"notes": ["By Löwdin's projections, Cu's d orbitals hold 9.17 electrons, and dxy + dx²−y² − (dxz + dyz)/2 − dz² is −0.78, with z along the axis of Vzz. These counts move charge from anions to cations, so they compare only between sites with like neighbours, and to about 0.03 electron. A positive imbalance makes Vzz more positive, but uneven p orbitals, which aren't counted, often outweigh it.", "Where the asymmetry is near 1, Vzz's sign and axis say little.", "The remaining notes are on the crystal's structure and ground state.", "The magnetic order is undecided, since the lowest states are too close to rank with confidence.", "The electrons with a U may settle in several states, and this is the lowest that a search found in this cell."]}, "run_times": {"this_property": ["r²SCAN+U single point with electric field gradients (15 atoms, 6×6×6 k-mesh, spin-polarised): 30 s on 16 vCPUs (Intel Xeon).", "r²SCAN+U single point (15 atoms, 6×6×6 k-mesh, spin-polarised): 38 s on 16 vCPUs (Intel Xeon).", "Together these used 18 vCPU-minutes."]}}